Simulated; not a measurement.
{"formula": "Zn3InAlSe6", "space_group": "R3", "property": "Pockels effect", "method": {"name": "r²SCAN perturbation theory for χ⁽²⁾, the Raman tensors and the Born charges, and r²SCAN+rVV10 finite displacements for the vibrations at Γ, in a clamped cell at 0 K and at low optical frequency", "program": "The DFT code, with our own scripts for combining those by Veithen, Gonze and Ghosez's formula", "known_error": "In our tests on ten bulk crystals with gaps over 1.5 eV in r²SCAN, a main entry was typically 16% from the measured one and 0.6 to 1.3 times it, but three or four times off against films of AlN and GaN, and other entries were rougher."}, "notes": ["r is in Voigt's notation, with x along a and z along c. Symmetry gives the entries that aren't listed, and all change sign in the inverted crystal.", "Each largest value is over all polarisations of the light and directions of the field. The field's sense, which isn't given, is the one that makes r positive, and its parts' signs follow that.", "A field E changes the refractive index n by −n³rE/2.", "The remaining notes are on the crystal's structure and ground state.", "The gap in r²SCAN+rVV10 is typically 20 to 30% too narrow, by our tests."], "values": {"largest_r_pm_per_V": 3.03, "largest_n3r_pm_per_V": 48.5, "largest_n3r_over_the_permittivity_along_the_field_pm_per_V": 4.86, "of_the_largest_r": {"light_polarised": "along c", "field": "along c", "electrons_part_pm_per_V": 2.5, "ions_part_pm_per_V": 0.52, "clamped_permittivity_along_the_field": 9.99, "vibrations_that_give_most": [{"frequency_cm-1": 133, "part_pm_per_V": 0.66, "kinetic_energy": "79% on Se and 20% on Zn"}, {"frequency_cm-1": 177, "part_pm_per_V": -0.6, "kinetic_energy": "51% on Zn and 47% on Se"}, {"frequency_cm-1": 239, "part_pm_per_V": 0.34, "kinetic_energy": "68% on Zn and 31% on Se"}]}, "r_pm_per_V": {"r33": -3.03, "r13": 1.4, "r51": 1.31, "r22": 0.34, "r41": 0.18, "r11": 0.01}, "electrons_parts_pm_per_V": {"r33": -2.5, "r13": 1.04, "r51": 1.02, "r22": 0.56, "r41": 0.0, "r11": -0.12}, "ions_parts_pm_per_V": {"r33": -0.52, "r13": 0.36, "r51": 0.29, "r22": -0.22, "r41": 0.18, "r11": 0.13}, "refractive_indices_for_light_polarised": {"across c": 2.489, "along c": 2.521}}, "structure": {"cell": {"a": 6.89, "c": 19.522}, "sites": [["Zn", "9b", 0.0061, 0.3109, 0], ["In", "3a", 0, 0, 0.5004], ["Al", "3a", 0, 0, 0.1647], ["Se", "3a", 0, 0, 0.2904], ["Se", "3a", 0, 0, 0.6331], ["Se", "3a", 0, 0, 0.9451], ["Se", "9b", 0.0075, 0.3601, 0.4586]], "relaxed_in": "r²SCAN+rVV10", "starting_structure": "a calculated one, made by putting other elements into a structure from the Materials Project or the Crystallography Open Database and relaxing it with the learned potential PET-OMat"}, "ground_state": {"method": "r²SCAN+rVV10", "program": "dft", "energy_above_hull_meV_per_atom": 20, "magnetic_order": "none"}, "notes_on_the_results": {"notes": ["The electrons' response keeps r²SCAN's own gap, which is about 1.9 eV on its k-mesh, though a mesh can miss the band edges. The cell is clamped, as above its acoustic resonances, so the part that a piezoelectric strain adds is left out.", "The product n³r is largest for about the same light and field as r.", "The ratio of n³r to the clamped permittivity along the field is largest for about the same light and field as r."]}, "run_times": {"this_property": ["r²SCAN DFPT Raman tensors and χ⁽²⁾ with their ground state (11 atoms, 4×4×4 k-mesh, 7×7×7 k-mesh for the density and further k-points of its own for the field's response): 5.8 min on 16 vCPUs (AMD EPYC).", "r²SCAN+rVV10 finite-difference Γ-point phonons with their ground state (11 atoms, 4×4×4 k-mesh): 7.0 min on 16 vCPUs (Intel Xeon).", "r²SCAN DFPT permittivity and Born charges with their ground state (11 atoms, 4×4×4 k-mesh, 6×6×6 k-mesh for the density and further k-points of its own for the field's response): 3.4 min on 4 vCPUs (Intel Xeon 6975P-C).", "Together these used 3.6 vCPU-hours."]}}